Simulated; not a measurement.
{"formula": "HgBeSe2", "space_group": "P-4m2", "property": "band gap", "method": {"name": "HSE06, without phonons or spin–orbit coupling, but for the values that name the coupling", "program": "dft", "known_error": "In our tests on 150 semiconductors to which it gave 1 to 4 eV, HSE06 missed the measured gap by 0.3 eV on average, and was up to about 1 eV too narrow in ionic ones."}, "notes": ["The change that spin–orbit coupling makes to the gap is from HSE06 made self-consistent with it.", "In our tests on 16 gaps under 4 eV, HSE06 with the coupling was 0.2 eV narrower than measured on average, and it can be 1 eV narrower in an ionic crystal."], "structure": {"cell": {"a": 3.915, "c": 5.918}, "sites": [["Hg", "1a", 0, 0, 0], ["Be", "1c", 0.5, 0.5, 0.5], ["Se", "2g", 0, 0.5, 0.3015]], "relaxed_in": "r²SCAN", "starting_structure": "a calculated one from the Open Quantum Materials Database"}, "values": {"band_gap_eV": 1.44, "gap_type": "direct", "valence_top_at": "Γ", "conduction_bottom_at": "Γ", "least_direct_gap_eV": 1.44, "band_gap_with_spin_orbit_eV": 1.32, "least_direct_gap_with_spin_orbit_eV": 1.32}, "ground_state": {"method": "r²SCAN", "program": "dft", "energy_above_hull_meV_per_atom": 78, "band_gap_eV": 0.97, "band_gap_with_spin_orbit_eV": 0.88, "magnetic_order": "none"}, "run_times": {"this_property": ["HSE06 single point with band energies (4 atoms, 245 k-points, bands at 2 k-points): 18 s on 16 vCPUs (AMD EPYC).", "HSE06 single point (4 atoms, 75 k-points): 8 s on 16 vCPUs (AMD EPYC).", "HSE06+SOC single point (4 atoms, 75 k-points): 30 s on 16 vCPUs (AMD EPYC).", "Together these used 15 vCPU-minutes."]}}